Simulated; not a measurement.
{"formula": "Cs2KInF6", "space_group": "Fm-3m", "property": "electric field gradients and quadrupole couplings", "method": {"name": "r²SCAN", "program": "dft", "known_error": "In our tests on 74 crystals, 83 quadrupole couplings of various elements lay typically 10% from the measured ones, and within 25% four times in five, though small ones can be far off."}, "notes": ["The gradients are for atoms at rest. Vzz is the tensor's principal value of largest size.", "Spin–orbit coupling is left out, which can move the gradients at and beside In. In our tests it moved some heavy elements' by next to nothing, and Bi's in Bi₂Se₃ by over half.", "The remaining notes are on the crystal's structure and ground state.", "The gap of a halide in r²SCAN is typically 25 to 35% too narrow, by our tests."], "values": {"sites": {"Cs": {"Vzz_1e21_V_per_m2": 0.0}, "K": {"Vzz_1e21_V_per_m2": 0.0}, "In": {"Vzz_1e21_V_per_m2": 0.0}, "F": {"Vzz_1e21_V_per_m2": 6.49, "asymmetry": 0.0, "Vzz_axis": "along ⟨100⟩ (towards a neighbouring In)"}}}, "structure": {"cell": {"a": 9.258}, "sites": [["Cs", "8c", 0.25, 0.25, 0.25], ["K", "4a", 0, 0, 0], ["In", "4b", 0.5, 0.5, 0.5], ["F", "24e", 0.2752, 0, 0]], "relaxed_in": "r²SCAN", "starting_structure": "a calculated one from the Materials Project"}, "ground_state": {"method": "r²SCAN", "program": "dft", "energy_above_hull_meV_per_atom": 0, "magnetic_order": "none"}, "notes_on_the_results": {"notes": ["Among the atoms of F, Vzz lies along 3 different directions.", "By Löwdin's projections, F's p orbital along the axis of Vzz holds 1.83 electrons, and the two across it 1.91 each on average. These counts move charge from anions to cations, so they compare only between sites with like neighbours, and to about 0.03 electron. In our tests an imbalance of under 0.2 electron followed the gradient poorly."]}, "run_times": {"this_property": ["r²SCAN single point with electric field gradients (10 atoms, 6×6×6 k-mesh): 9 s on 4 vCPUs (Intel Xeon).", "r²SCAN single point (10 atoms, 6×6×6 k-mesh): 8 s on 4 vCPUs (Intel Xeon).", "Together these used 68 vCPU-seconds."]}}